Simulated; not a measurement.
{"formula": "C13H14N4O3S", "space_group": "P-1", "property": "electric field gradients and quadrupole couplings", "method": {"name": "r²SCAN+rVV10", "program": "dft", "known_error": "In our tests on 74 crystals, 83 quadrupole couplings of various elements lay typically 10% from the measured ones, and within 25% four times in five, though small ones can be far off."}, "notes": ["The gradients are for atoms at rest. Vzz is the tensor's principal value of largest size. A coupling is the size of eQVzz/h, for the isotope's tabulated quadrupole moment Q (Stone, IAEA, INDC(NDS)-0833, 2021). A site's number counts its element's sites in the structure's order.", "Our tests had no ²H, and no ¹⁴N in a molecule. Where water or a CH₃, NH₃ or NH₄ group turns, a measured coupling is an average, and can be far smaller.", "The remaining notes are on the crystal's structure and ground state.", "In a crystal of molecules, the gap in r²SCAN+rVV10 was typically 35 to 45% narrower than by G₀W₀ in our tests."], "caution": "Some of these results are doubtful; see the notes after them.", "values": {"sites": {"C1": {"Vzz_1e21_V_per_m2": 3.11, "asymmetry": 0.04}, "C2": {"Vzz_1e21_V_per_m2": 3.12, "asymmetry": 0.29}, "C3": {"Vzz_1e21_V_per_m2": -2.29, "asymmetry": 0.5}, "C4": {"Vzz_1e21_V_per_m2": 3.12, "asymmetry": 0.07}, "C5": {"Vzz_1e21_V_per_m2": 3.35, "asymmetry": 0.08}, "C6": {"Vzz_1e21_V_per_m2": 2.52, "asymmetry": 0.31}, "C7": {"Vzz_1e21_V_per_m2": 3.37, "asymmetry": 0.29}, "C8": {"Vzz_1e21_V_per_m2": 0.84, "asymmetry": 0.32}, "C9": {"Vzz_1e21_V_per_m2": 4.26, "asymmetry": 0.43}, "C10": {"Vzz_1e21_V_per_m2": 1.34, "asymmetry": 0.21}, "C11": {"Vzz_1e21_V_per_m2": 1.5, "asymmetry": 0.25}, "C12": {"Vzz_1e21_V_per_m2": 3.87, "asymmetry": 1.0}, "C13": {"Vzz_1e21_V_per_m2": 2.23, "asymmetry": 0.89}, "H1": {"Vzz_1e21_V_per_m2": 2.86, "asymmetry": 0.06, "isotope": "2H", "quadrupole_coupling_size_MHz": 0.197, "highest_NQR_line_MHz": 0.151}, "H2": {"Vzz_1e21_V_per_m2": 2.8, "asymmetry": 0.06, "isotope": "2H", "quadrupole_coupling_size_MHz": 0.193, "highest_NQR_line_MHz": 0.148}, "H3": {"Vzz_1e21_V_per_m2": 2.87, "asymmetry": 0.04, "isotope": "2H", "quadrupole_coupling_size_MHz": 0.199, "highest_NQR_line_MHz": 0.151}, "H4": {"Vzz_1e21_V_per_m2": 2.83, "asymmetry": 0.07, "isotope": "2H", "quadrupole_coupling_size_MHz": 0.196, "highest_NQR_line_MHz": 0.15}, "H5": {"Vzz_1e21_V_per_m2": 2.75, "asymmetry": 0.03, "isotope": "2H", "quadrupole_coupling_size_MHz": 0.19, "highest_NQR_line_MHz": 0.144}, "H6": {"Vzz_1e21_V_per_m2": 2.83, "asymmetry": 0.04, "isotope": "2H", "quadrupole_coupling_size_MHz": 0.196, "highest_NQR_line_MHz": 0.149}, "H7": {"Vzz_1e21_V_per_m2": 2.67, "asymmetry": 0.04, "isotope": "2H", "quadrupole_coupling_size_MHz": 0.184, "highest_NQR_line_MHz": 0.14}, "H8": {"Vzz_1e21_V_per_m2": 2.15, "asymmetry": 0.26, "isotope": "2H", "quadrupole_coupling_size_MHz": 0.148, "highest_NQR_line_MHz": 0.121}, "H9": {"Vzz_1e21_V_per_m2": 2.61, "asymmetry": 0.22, "isotope": "2H", "quadrupole_coupling_size_MHz": 0.18, "highest_NQR_line_MHz": 0.145}, "H10": {"Vzz_1e21_V_per_m2": 2.75, "asymmetry": 0.03, "isotope": "2H", "quadrupole_coupling_size_MHz": 0.19, "highest_NQR_line_MHz": 0.144}, "H11": {"Vzz_1e21_V_per_m2": 2.87, "asymmetry": 0.1, "isotope": "2H", "quadrupole_coupling_size_MHz": 0.198, "highest_NQR_line_MHz": 0.154}, "H12": {"Vzz_1e21_V_per_m2": 2.74, "asymmetry": 0.06, "isotope": "2H", "quadrupole_coupling_size_MHz": 0.189, "highest_NQR_line_MHz": 0.145}, "H13": {"Vzz_1e21_V_per_m2": 2.92, "asymmetry": 0.21, "isotope": "2H", "quadrupole_coupling_size_MHz": 0.202, "highest_NQR_line_MHz": 0.162}, "H14": {"Vzz_1e21_V_per_m2": 2.7, "asymmetry": 0.05, "isotope": "2H", "quadrupole_coupling_size_MHz": 0.186, "highest_NQR_line_MHz": 0.142}, "O1": {"Vzz_1e21_V_per_m2": 12.1, "asymmetry": 0.09, "isotope": "17O", "quadrupole_coupling_size_MHz": 7.49, "highest_NQR_line_MHz": 2.24}, "O2": {"Vzz_1e21_V_per_m2": -13.5, "asymmetry": 0.38, "isotope": "17O", "quadrupole_coupling_size_MHz": 8.36, "highest_NQR_line_MHz": 2.44}, "O3": {"Vzz_1e21_V_per_m2": 12.1, "asymmetry": 0.15, "isotope": "17O", "quadrupole_coupling_size_MHz": 7.51, "highest_NQR_line_MHz": 2.24}, "N1": {"Vzz_1e21_V_per_m2": 6.46, "asymmetry": 0.16, "Vzz_axis": "at 44° to its shortest bond (to C)", "isotope": "14N", "quadrupole_coupling_size_MHz": 3.19, "highest_NQR_line_MHz": 2.52}, "N2": {"Vzz_1e21_V_per_m2": -4.19, "asymmetry": 0.8, "Vzz_axis": "at 90° to the line to its nearest atom, an H", "isotope": "14N", "quadrupole_coupling_size_MHz": 2.07, "highest_NQR_line_MHz": 1.96}, "N3": {"Vzz_1e21_V_per_m2": -6.0, "asymmetry": 0.61, "Vzz_axis": "at 88° to the line to its nearest atom, an H", "isotope": "14N", "quadrupole_coupling_size_MHz": 2.96, "highest_NQR_line_MHz": 2.68}, "N4": {"Vzz_1e21_V_per_m2": -7.3, "asymmetry": 0.38, "Vzz_axis": "at 56° to its shortest bond (to C)", "isotope": "14N", "quadrupole_coupling_size_MHz": 3.61, "highest_NQR_line_MHz": 3.05}, "S": {"Vzz_1e21_V_per_m2": 2.05, "asymmetry": 0.41, "isotope": "33S", "quadrupole_coupling_size_MHz": 3.44, "highest_NQR_line_MHz": 1.77}}}, "structure": {"cell": {"a": 6.971, "b": 7.16, "c": 13.842, "alpha": 99.8, "beta": 96.58, "gamma": 97.55}, "sites": [["C", "2i", 0.036, 0.2379, 0.1799], ["C", "2i", 0.0312, 0.1789, 0.3477], ["C", "2i", 0.0533, 0.0073, 0.6936], ["C", "2i", 0.0508, 0.9502, 0.8599], ["C", "2i", 0.0749, 0.3015, 0.2822], ["C", "2i", 0.0952, 0.072, 0.7951], ["C", "2i", 0.1894, 0.277, 0.8201], ["C", "2i", 0.2974, 0.7016, 0.1688], ["C", "2i", 0.3941, 0.9053, 0.1967], ["C", "2i", 0.42, 0.6965, 0.5832], ["C", "2i", 0.4315, 1.0008, 0.2953], ["C", "2i", 0.4743, 0.8124, 0.6843], ["C", "2i", 0.4695, 0.8272, 0.8566], ["H", "2i", 0.0704, 0.3363, 0.1306], ["H", "2i", 0.0632, 0.2277, 0.4271], ["H", "2i", 0.0879, 1.0013, 0.939], ["H", "2i", 0.1371, 0.4493, 0.3128], ["H", "2i", 0.1774, 0.6858, 0.1084], ["H", "2i", 0.2424, 0.6521, 0.2319], ["H", "2i", 0.2823, 0.7305, 0.5491], ["H", "2i", 0.3496, 0.5901, 0.7477], ["H", "2i", 0.3542, 0.5985, 0.9165], ["H", "2i", 0.402, 0.6111, 0.1415], ["H", "2i", 0.3892, 0.9312, 0.3547], ["H", "2i", 0.401, 0.5431, 0.584], ["H", "2i", 0.446, 0.8198, 0.9985], ["H", "2i", 0.5303, 0.7333, 0.5369], ["O", "2i", 0.0568, 0.735, 0.4072], ["O", "2i", 0.241, 0.3631, 0.9067], ["O", "2i", 0.2644, 0.1734, 0.5726], ["N", "2i", 0.2135, 0.3552, 0.7391], ["N", "2i", 0.4267, 0.7301, 0.761], ["N", "2i", 0.425, 0.7382, 0.9287], ["N", "2i", 0.4438, 0.9895, 0.1225], ["S", "2i", 0.1187, 0.2064, 0.6374]], "relaxed_in": "r²SCAN+rVV10", "starting_structure": "a measured one from the Crystallography Open Database"}, "ground_state": {"method": "r²SCAN+rVV10", "program": "dft", "energy_above_hull_meV_per_atom": 196, "magnetic_order": "none"}, "notes_on_the_results": {"notes": ["By Löwdin's projections, N1's p orbital along the axis of Vzz holds 1.15 electrons, and the two across it 1.51 each on average; N3's p orbital along the axis of Vzz holds 1.61 electrons, and the two across it 1.30 each on average; N4's p orbital along the axis of Vzz holds 1.57 electrons, and the two across it 1.20 each on average. These counts move charge from anions to cations, so they compare only between sites with like neighbours, and to about 0.03 electron. In our tests such counts followed large changes of a gradient, but not always those of about 10%.", "Where the asymmetry is near 1, Vzz's sign and axis say little.", "The remaining notes are on the crystal's structure and ground state.", "Its volume ends 6% smaller than in the measured structure from which it began. The calculation leaves out thermal and zero-point expansion."]}, "run_times": {"this_property": ["r²SCAN+rVV10 single point with electric field gradients (70 atoms, 64 k-points): 68 s on 16 vCPUs (Intel Xeon).", "r²SCAN+rVV10 single point (70 atoms, 64 k-points): 1.8 min on 16 vCPUs (Intel Xeon).", "Together these used 46 vCPU-minutes."]}}